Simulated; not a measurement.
{"formula": "Ca3Ag2F8", "space_group": "P2/m", "property": "relaxed structure and formation energy", "method": {"name": "r²SCAN", "program": "dft", "known_error": "On oxides and halides in our tests, it missed measured formation enthalpies by 0.07 eV per atom and volumes by 1% on average. Its competing phases and elements may have used any of our builds. Put on one zero, their energies agreed within 0.13 meV per atom in nine of ten, but about one magnetic run in fifty ended in another state."}, "notes": ["The hull is built from a list of measured and predicted phases of these elements, in the same method. Most of those were relaxed by a learned potential and then loosely by DFT, which in a few left the potential's cell as it was.", "In our tests the cohesive energies of 22 transition metals missed by 0.4 eV per atom on average, and a compound carries its elements' errors in proportion.", "A label such as Ca1 counts that element's sites, in the structure's order.", "The formation energy is relative to fcc Ag, fcc Ca and F₂ molecules.", "Our list of phases has no other structure of this formula, so none was compared.", "r²SCAN puts Cu's and Ag's filled d levels too high, so such a compound's gap is typically 1 to 2 eV too narrow, and can close."], "caution": "Some of these results are doubtful; see the notes after them.", "values": {"formation_energy_eV_per_atom": -3.189, "energy_above_hull_meV_per_atom": 106, "cohesive_energy_eV_per_atom": 4.65, "band_gap_eV": 2.65, "gap_is_direct": false, "least_direct_gap_eV": 2.79, "density_g_per_cm3": 3.44, "volume_Å3_per_atom": 18.1, "magnetic_order": "none", "dimensions_of_bonding": 3, "is_polar": false, "nearest_neighbours_Å": {"Ag–F": 2.21, "Ca–F": 2.27}, "neighbours": {"Ag": "4 F (1 at 2.21, 2 at 2.38 and 1 at 2.41 Å) and 1 Ag at 2.81 Å [AgF₄, with angles of 74, 99, 129 and 130°]", "Ca1": "6 F (4 at 2.27 and 2 at 2.28 Å)", "Ca2": "7 F at 2.27 to 2.36 Å", "F1": "1 Ag at 2.21 Å and 2 Ca at 2.27 Å", "F2": "3 Ca (1 at 2.28 and 2 at 2.36 Å) and 1 Ag at 2.41 Å", "F3": "3 Ca (2 at 2.27 and 1 at 2.29 Å)", "F4": "2 Ca at 2.31 and 2.32 Å and 2 Ag at 2.38 Å"}, "shortest_distances_of_other_pairs_Å": {"Ca–Ca": 3.62, "Ag–Ca": 3.76}, "lowest_mixture_of_other_formulas": [{"formula": "CaF2", "space_group": "Fm-3m", "share_of_atoms": 0.692, "formation_energy_eV_per_atom": -4.245, "structure_is_from": "the Materials Project"}, {"formula": "AgF", "space_group": "P6_3/mmc", "share_of_atoms": 0.308, "formation_energy_eV_per_atom": -1.159, "structure_is_from": "our own calculations"}], "energy_above_that_mixture_meV_per_atom": 106}, "structure": {"cell": {"a": 6.743, "b": 3.617, "c": 11.989, "beta": 126.42}, "sites": [["Ag", "2m", 0.2427, 0, 0.6221], ["Ca", "1a", 0, 0, 0], ["Ca", "2n", 0.2108, 0.5, 0.3151], ["F", "2m", 0.0171, 0, 0.3229], ["F", "2m", 0.313, 0, 0.2316], ["F", "2n", 0.0833, 0.5, 0.9201], ["F", "2n", 0.3637, 0.5, 0.5464]], "relaxed_in": "r²SCAN", "before_relaxation": {"source": "a calculated one from the Alexandria database", "space_group": "P2/m", "cell": {"a": 6.906, "b": 3.665, "c": 9.641, "beta": 109.31}, "sites": [["Ag", "2m", 0.2482, 0, 0.683], ["Ca", "1a", 0, 0, 0], ["Ca", "2n", 0.2595, 0.5, 0.3313], ["F", "2m", 0.1069, 0, 0.3884], ["F", "2m", 0.3062, 0, 0.1866], ["F", "2n", 0.0507, 0.5, 0.8704], ["F", "2n", 0.3921, 0.5, 0.5931]]}}, "notes_on_the_results": {"notes": ["DFT reaches this structure both by itself and after a learned potential has taken the relaxation's first steps. No distortion of lower symmetry was looked for, except any that an order of spins or orbitals brings, so the crystal may be unstable against one.", "The crystal's relaxation moved far from the starting structure.", "Through its 4 F, Ag shares edges with 2 Ca, and corners with 2 Ag (Ag–F–Ag 99°) and 5 Ca. Through its 6 F, Ca1 shares edges with 6 Ca, and corners with 2 Ag. Through its 7 F, Ca2 shares edges with 2 Ag and 5 Ca, and corners with 4 Ag.", "The AgF in the mixture lies 20 meV per atom below a measured form, which is in space group Fm-3m (COD 9008598).", "No moments survive from a start with parallel spins.", "The band gap is indirect, from the zone-boundary point k = (0, 0.5, 0) to Γ. The least direct gap lies at Γ. Here k is in the reciprocal axes of the conventional cell."]}, "run_times": {"relaxation_and_ground_state": ["The learned potential PET-MAD, first guess at the structure, which DFT may not use (13 atoms): 24 s on 4 vCPUs (AMD EPYC).", "r²SCAN single point, 3 runs (13 atoms): from 15 s (48 k-points, spin-polarised) to 20 s (168 k-points) on 4 vCPUs (AMD EPYC), summing to 51 s.", "r²SCAN relaxation, 3 runs (13 atoms): from 11 s (24 k-points, 2 steps) to 25 s (30 k-points, 11 steps) on 4 vCPUs (AMD EPYC), summing to 50 s.", "r²SCAN single point with band energies (13 atoms, 40 k-points, bands at 95 k-points): 9 s on 16 vCPUs (AMD EPYC).", "r²SCAN single point with band energies (13 atoms, 40 k-points, bands at 10 k-points): 11 s on 4 vCPUs (AMD EPYC).", "Together these used 11 vCPU-minutes."]}}